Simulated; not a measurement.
{"formula": "MgZrPt2Zn2", "space_group": "P-3m1", "property": "Bader charges", "method": {"name": "r²SCAN, with Bader's analysis of the density", "program": "our DFT code", "known_error": "In our tests on over 100 crystals, our DFT code's and VASP's mean charges of an element differed by 0.01 e in the median, and by about 0.3 e at most, in perchlorates, where our DFT code's match a calculation with all the electrons."}, "notes": ["A Bader charge is not an oxidation state: in a salt it's usually smaller, and in an alloy it also counts how the atoms share the space.", "Our own script averages the atoms' charges, and gives any maximum of the density on a bond between two like atoms of a non-metal or metalloid to those atoms.", "Electrons between the atoms, as in an electride, count as an atom's unless the density has a maximum there.", "The values leave out spin–orbit coupling."], "structure": {"cell": {"a": 4.354, "c": 6.069}, "sites": [["Mg", "1a", 0, 0, 0], ["Zr", "1b", 0, 0, 0.5], ["Pt", "2d", "1/3", "2/3", 0.2511], ["Zn", "2d", "1/3", "2/3", 0.7795]], "relaxed_in": "r²SCAN", "starting_structure": "a calculated one from the Alexandria database"}, "values": {"mean_charges_e": {"Mg": 1.61, "Zr": 1.75, "Pt": -1.76, "Zn": 0.08}, "mean_basin_volumes_Å3": {"Mg": 5.6, "Zr": 14.0, "Pt": 26.0, "Zn": 14.1}}, "ground_state": {"method": "r²SCAN", "program": "our DFT code", "energy_above_hull_meV_per_atom": 78, "magnetic_order": "none"}, "run_times": {"this_property": ["Our DFT code, r²SCAN single point with Bader charges (6 atoms, 972 k-points): 32 s on 4 vCPUs (Intel Xeon)."]}}